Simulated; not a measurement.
{"formula": "TaTeO5", "space_group": "P1", "property": "dielectric response", "method": {"name": "r²SCAN perturbation theory, at 0 K", "program": "dft"}, "notes": ["The indices and the reflectance, at normal incidence, hold well below the gap and above the vibrations, and the polarisability is by Clausius and Mossotti's relation. A single permittivity is a mean over directions, and the single index and the reflectance follow from the mean electronic permittivity. The principal indices are listed lowest first, and the birefringence is their spread.", "Tensors have x along a and y in the plane of a and b, and a Born tensor is that of the atom at its site's listed position, with a row for each direction of the field. An element's sites are numbered in the structure's order.", "The listed frequencies are harmonic, at Γ and transverse, with each degenerate set given once. Stability away from Γ wasn't calculated.", "The static permittivity is for a cell that keeps its shape, so it leaves out any part from a piezoelectric strain.", "The values leave out spin–orbit coupling.", "The remaining notes are on the crystal's structure and ground state.", "The gap in r²SCAN is typically 20 to 30% too narrow, by our tests."], "caution": "Some of these results are doubtful; see the notes after them.", "structure": {"cell": {"a": 4.83, "b": 5.51, "c": 7.335, "alpha": 69.7, "beta": 73.77, "gamma": 76.38}, "sites": [["Ta", "1a", 0, 0, 0], ["Ta", "1a", 0.0314, 1.002, 0.5026], ["Te", "1a", 0.4866, 0.5218, 0.7205], ["Te", "1a", 0.5301, 0.506, 0.2197], ["O", "1a", 0.1669, 0.6626, 0.1496], ["O", "1a", 0.1944, 0.8272, 0.7694], ["O", "1a", 0.206, 0.2958, 0.8259], ["O", "1a", 0.3372, 0.2081, 0.3904], ["O", "1a", 0.3469, 0.6736, 0.4727], ["O", "1a", 0.6279, 0.3913, 0.9635], ["O", "1a", 0.6537, 0.8955, 0.0303], ["O", "1a", 0.7609, 0.7517, 0.6135], ["O", "1a", 0.7664, 0.2618, 0.6134], ["O", "1a", 0.9585, 0.0853, 0.2426]], "relaxed_in": "r²SCAN", "starting_structure": "a calculated one from the Alexandria database"}, "values": {"static_permittivity": 31.2, "electronic_permittivity": 5.14, "ionic_permittivity": 26.1, "refractive_index": 2.27, "principal_refractive_indices": [2.138, 2.276, 2.384], "birefringence": 0.246, "reflectance_below_the_gap": 0.151, "electronic_polarisability_Å3_per_formula_unit": 12.0, "static_permittivity_tensor": [[22.2, 9.6, -3.4], [9.6, 37.6, 4.4], [-3.4, 4.4, 33.9]], "electronic_permittivity_tensor": [[4.92, 0.44, -0.27], [0.44, 5.33, -0.04], [-0.27, -0.04, 5.18]], "born_charges_e": [{"site": "Ta1", "mean": 6.62, "tensor": [[6.28, 0.1, 0.2], [1.22, 6.95, 0.39], [-0.28, 0.44, 6.62]]}, {"site": "Ta2", "mean": 7.07, "tensor": [[7.07, 0.6, -0.2], [1.13, 7.06, -0.17], [-0.98, -0.23, 7.07]]}, {"site": "Te1", "mean": 6.6, "tensor": [[6.47, 0.03, -0.16], [0.49, 6.68, -0.03], [-0.33, -0.59, 6.67]]}, {"site": "Te2", "mean": 5.93, "tensor": [[4.98, 1.61, -1.45], [0.16, 6.55, -0.35], [-0.48, 0.03, 6.26]]}, {"site": "O1", "mean": -2.24, "tensor": [[-2.35, 1.06, -0.77], [1.54, -2.63, 0.88], [-0.78, 0.54, -1.75]]}, {"site": "O2", "mean": -2.62, "tensor": [[-1.81, 0.61, -0.52], [0.49, -2.66, -0.63], [-0.35, -0.86, -3.38]]}, {"site": "O3", "mean": -2.55, "tensor": [[-2.67, -1.37, 1.15], [-1.41, -2.65, 1.08], [1.05, 1.04, -2.32]]}, {"site": "O4", "mean": -2.94, "tensor": [[-3.66, -1.81, 1.68], [-2.33, -2.81, 1.7], [1.81, 1.45, -2.34]]}, {"site": "O5", "mean": -2.67, "tensor": [[-1.86, 0.64, -0.44], [0.84, -3.21, -0.91], [-0.01, -0.92, -2.93]]}, {"site": "O6", "mean": -2.45, "tensor": [[-1.62, 0.34, -0.29], [0.1, -2.22, -0.91], [-1.01, -0.27, -3.5]]}, {"site": "O7", "mean": -2.59, "tensor": [[-4.0, -1.42, 0.93], [-1.73, -2.34, 0.95], [0.9, 0.73, -1.42]]}, {"site": "O8", "mean": -2.6, "tensor": [[-3.32, -1.54, 0.99], [-1.47, -2.46, 0.78], [1.24, 1.03, -2.02]]}, {"site": "O9", "mean": -2.77, "tensor": [[-1.86, 1.09, 0.27], [1.18, -4.07, -1.28], [0.57, -1.49, -2.4]]}, {"site": "O10", "mean": -2.79, "tensor": [[-1.65, 0.05, -1.39], [-0.21, -2.18, -1.5], [-1.37, -0.91, -4.56]]}], "infrared_active_frequencies_cm-1": [103, 108, 128, 136, 143, 167, 180, 193, 201, 207, 222, 234, 247, 266, 277, 282, 295, 302, 324, 340, 360, 375, 379, 400, 430, 435, 446, 458, 513, 557, 592, 623, 629, 659, 698, 734, 799, 886, 923], "permittivity_that_each_adds": [2.52, 1.2, 2.76, 0.87, 3.55, 0.82, 2.0, 0.16, 1.11, 0.95, 0.62, 0.6, 2.07, 0.42, 0.65, 0.29, 0.47, 0.53, 0.11, 0.29, 0.22, 0.13, 0.02, 0.22, 0.02, 0.75, 0.25, 0.28, 0.11, 0.09, 0.27, 0.23, 0.46, 0.45, 0.1, 0.39, 0.05, 0.03, 0.03], "other_optical_frequencies_cm-1": [], "highest_polar_longitudinal_frequency_cm-1": 948}, "ground_state": {"method": "r²SCAN", "program": "dft", "energy_above_hull_meV_per_atom": 64, "magnetic_order": "none"}, "notes_on_the_results": {"notes": ["The k-mesh may be coarse for the vibrations. It wasn't refined further, since a small error in their forces would change the static permittivity by under 4%.", "Of the 26.1 that the ions add to the mean permittivity, 3.55 comes from the vibration at 143 cm⁻¹ (kinetic energy 56% Te and 36% O), 2.76 from that at 128 cm⁻¹ (61% O, 19% Te and 19% Ta) and 2.52 from that at 103 cm⁻¹ (45% Ta, 39% Te and 16% O). The polar vibrations' mean frequency, weighted by what each adds and taken over inverse squares, is 163 cm⁻¹.", "The lowest optical vibration's kinetic energy is 45% Ta, 39% Te and 16% O, and the highest one's 98% O."], "on_the_method": {"known_error": "In our tests against measurements, in r²SCAN, electronic permittivities over 5, in transition metals' compounds, were typically 16% too high (12 crystals), and static ones from 20 to 40 were 16% off (20, mostly measured at room temperature)."}}, "run_times": {"this_property": ["r²SCAN DFPT Γ-point phonons, permittivity and Born charges with their ground state (14 atoms, 96 k-points, further k-points of its own for the field's response): 98 s on 16 vCPUs (Intel Xeon)."]}}